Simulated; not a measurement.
{"formula": "Rb2AuSb", "space_group": "Cmcm", "property": "Mössbauer parameters", "of": {"nucleus": "121Sb"}, "method": {"name": "r²SCAN+rVV10", "program": "dft", "known_error": "In our tests its isomer shifts missed 16 measured ones by 0.5 mm/s on average, and its quadrupole couplings missed 83 measured ones of various elements, three of them Sb's, by 10% in the median."}, "notes": ["The parameters are for atoms at rest. Velocities are for the γ ray of 37.13 keV. The coupling is eQVzz, for the ground level's tabulated quadrupole moment Q of −543 mb (Stone, IAEA, INDC(NDS)-0833, 2021).", "The isomer shift is against InSb, from the density at the nucleus by a straight line that is fitted to the measured shifts of 16 sites. In our tests that line put InSb itself at +0.47 mm/s, and not at zero. How well it ranks similar crystals hasn't been tested.", "Spin–orbit coupling is left out, which can move the gradients at and beside Au and Sb. In our tests it moved some heavy elements' by next to nothing, and Bi's in Bi₂Se₃ by over half.", "The remaining notes are on the crystal's structure and ground state.", "The gap in r²SCAN+rVV10 is typically 20 to 30% too narrow, by our tests."], "values": {"sites": {"Sb": {"isomer_shift_mm_per_s": 1.01, "quadrupole_coupling_mm_per_s": 6.15, "Vzz_1e21_V_per_m2": -14.0, "asymmetry": 0.04, "Vzz_axis": "along a"}}}, "structure": {"cell": {"a": 10.894, "b": 7.925, "c": 6.774}, "sites": [["Rb", "8g", 0.1677, 0.3284, 0.25], ["Au", "4a", 0, 0, 0], ["Sb", "4c", 0, 0.742, 0.25]], "relaxed_in": "r²SCAN+rVV10", "starting_structure": "a calculated one, made by putting other elements into a structure from the Materials Project or the Crystallography Open Database and relaxing it with the learned potential PET-OMat"}, "ground_state": {"method": "r²SCAN+rVV10", "program": "dft", "energy_above_hull_meV_per_atom": 0, "magnetic_order": "none"}, "notes_on_the_results": {"notes": ["By Löwdin's projections, Sb's valence shell holds 1.74 s and 4.41 p electrons, of which the p orbital along the axis of Vzz holds 1.63 electrons, and the two across it 1.39 each on average. These counts move charge from anions to cations, so they compare only between sites with like neighbours, and to about 0.03 electron. In our tests such counts followed large changes of a gradient, but not always those of about 10%. In a few test crystals an s electron was worth about −19 mm/s of shift, and a p electron +1."]}, "run_times": {"this_property": ["r²SCAN+rVV10 single point with electric field gradients (8 atoms, 144 k-points): 12 s on 4 vCPUs (AMD EPYC).", "r²SCAN+rVV10 single point (8 atoms, 144 k-points): 14 s on 4 vCPUs (AMD EPYC).", "Together these used 1.7 vCPU-minutes."]}}